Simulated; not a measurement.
{"formula": "VCl3", "space_group": "R-3", "property": "relaxed structure and ground state", "method": {"name": "BEEF-vdW", "program": "VASP 6.6.1", "in_general": "The crystal is relaxed with density functional theory in VASP, a plane-wave PAW code, using BEEF-vdW, a nonlocal van der Waals functional that was trained on molecules, solids and surfaces, with spin. DFT starts from a learned potential's guess (PET-MAD or PET-OMat) where that lies near the starting structure, and from the starting structure too where the guess goes far. A few collinear magnetic orders are tried wherever a moment survives, and the relaxation keeps the starting symmetry unless such an order lowers it. All this is at 0 K, for perfectly ordered crystals, without zero-point energy, spin–orbit coupling or a Hubbard U. VASP gives the energies, forces and stresses, and our own optimiser moves the atoms and the cell, with the stress corrected for the finite cutoff.", "caveats": ["The ground state's runs didn't search the filling of the open d or f shell, so a state of lower energy, perhaps with a gap, may have been missed."]}, "caution": "Some of these results are doubtful; see the notes after them.", "values": {"volume_Å3_per_atom": 25.79, "density_g_per_cm3": 2.53, "formation_energy_eV_per_atom": -1.405, "band_gap_eV": 0.0, "magnetic_order": "ferromagnetic", "net_spin_moment_μB_per_formula_unit": 2.0, "largest_atomic_spin_moment_μB": 1.82}, "structure": {"cell": {"a": 6.264, "c": 18.218}, "sites": [["V", "6c", 0, 0, 0.1666], ["Cl", "18f", 0.0005, 0.3729, 0.4252]], "relaxed_in": "BEEF-vdW", "starting_structure": "a measured one from the Crystallography Open Database", "before_relaxation": {"space_group": "R-3", "cell": {"a": 6.012, "c": 17.34}, "sites": [["V", "6c", 0, 0, 0.1667], ["Cl", "18f", 0, 0.3333, 0.422]]}}, "measured": ["Measured at an unlisted temperature: a = 6.012 Å and c = 17.340 Å (Klemm and Krose, Zeitschrift für anorganische und allgemeine Chemie 253, 218, 1947; COD 1536707). Cells that old were often given in kX units, and so may be 0.2% too short. The relaxed volume is 14.1% larger. In the measured cell, the relaxed fractional coordinates put every atom within 0.25 Å of its measured place."], "notes_on_the_results": {"notes": ["Relaxed VCl₃: space group R-3, 8 atoms in the primitive cell, 25.79 Å³ per atom, 2.53 g/cm³", "Neighbours: V has 6 Cl at 2.40 Å [VCl₆ octahedron, angles 82 to 97°]. Cl has 2 V at 2.40 Å (98° apart). The shortest V–V distance is 3.62 Å.", "The strongest bonds, judged by their lengths, form layers, and the shortest contact between those is Cl–Cl at 3.89 Å.", "DFT ends in this structure both from the starting structure and from a learned potential's guess.", "Formation energy: −1.405 eV per atom, from bcc V (space group Im-3m) and Cl₂ molecules.", "Magnetism: undecided, since the lowest states are too close to rank with confidence. One has opposed spins and no net moment, and the results here are for another, which is ferromagnetic, with a net moment of 2.00 μB per formula unit (μ₀M = 0.226 T). The moments within atomic spheres, whose radii are about 0.4 of each atom's shortest bond and so grow with it, are V 1.82, Cl −0.04 μB.", "This is the lowest state found from 14 collinear starts. On the structure relaxed from parallel spins, rougher runs with fewer k-points give the states these energies in meV per V, by the share of V–V pairs that are opposed: parallel, 0; none at 3.62 Å, all at 6.07 Å and all at 7.07 Å, +1.4; 1/3 at 3.62 Å, all at 6.07 Å and 2/3 at 7.07 Å, +36; 1/3 at 3.62 Å, none at 6.07 Å and 4/9 at 7.07 Å, +40; all at 3.62 Å, none at 6.07 Å and 2/3 at 7.07 Å, +150. With each relaxed and with the full k-points, the best other state lies 1.5 meV per V higher. The list leaves out further states, from +40 up.", "The V ions lie on a symmetry axis with their d level partly filled. Uniform strains that split it led to no clearly lower state, but no run started from a Jahn–Teller distortion that alternates from ion to ion. So BEEF-vdW could have missed a gap that needs such a distortion, or an order of the orbitals or charges.", "Band gap (BEEF-vdW): none, or under 0.05 eV, as the valence and conduction bands touch or nearly do. The density of states at the Fermi level, averaged over about 0.1 eV, is 0.71 per eV per atom. Its spin polarisation is 100%, in favour of the majority spin. It is a half-metal: the minority spin has a gap of 3.74 eV, with the Fermi level 1.99 eV above the gap's lower edge."]}, "run_times": {"this_calculation": ["VASP, BEEF-vdW single point, 13 runs (8 atoms, light settings): from 35 s to 2.4 min (both of those: 50 k-points, spin-polarised) on 16 vCPUs (AMD EPYC), summing to 18 min.", "VASP, BEEF-vdW single point, 7 runs (spin-polarised, light settings): from 63 s (16 atoms, 49 k-points) to 18 min (32 atoms, 32 k-points) on 32 vCPUs (AMD EPYC), summing to 38 min.", "The learned potential PET-OMat, finite-difference Hessian to precondition DFT's relaxation, 5 runs: from 9 s to 10 s (both of those: 8 atoms) on 4 vCPUs (AMD EPYC), summing to 46 s.", "VASP, BEEF-vdW relaxation, 5 runs (8 atoms, spin-polarised): from 6.0 min (100 k-points, 3 steps) to 16 min (392 k-points, 3 steps) on 16 vCPUs (AMD EPYC), summing to 59 min.", "VASP, BEEF-vdW relaxation (16 atoms, 196 k-points, spin-polarised, 3 steps): 14 min on 32 vCPUs (AMD EPYC).", "VASP, BEEF-vdW single point with band energies (8 atoms, 392 k-points, bands at 153 k-points, spin-polarised): 8.2 min on 16 vCPUs (AMD EPYC).", "Together these used 50 vCPU-hours."]}}